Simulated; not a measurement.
{"formula": "C10H8Cl3NOS", "space_group": "P-1", "property": "spin–orbit splittings at the band edges", "method": {"name": "r²SCAN with spin–orbit coupling", "program": "dft", "known_error": "In our tests on 11 semiconductors with no atom heavier than tellurium, r²SCAN's split-off energies were typically 5% under the measured ones (in Carrier and Wei, arXiv:cond-mat/0403409), while its gaps are usually too narrow, and its spin splittings have had only one test against measurement (Sakano et al., arXiv:1205.3005)."}, "notes": ["The bands, and so the gap, were made self-consistent with spin–orbit coupling, with no atom moved.", "The crystal has an inversion, which with time reversal keeps every level twofold, so no band's spins are split.", "Coordinates of k are in the reciprocal axes of the conventional cell.", "The remaining notes are on the crystal's structure and ground state.", "In a crystal of molecules, the gap in r²SCAN+rVV10 was typically 35 to 45% narrower than by G₀W₀ in our tests."], "structure": {"cell": {"a": 6.143, "b": 9.407, "c": 10.396, "alpha": 102.57, "beta": 90.68, "gamma": 99.55}, "sites": [["C", "2i", 0.0538, 0.1377, 0.4267], ["C", "2i", 0.028, 0.0979, 0.8209], ["C", "2i", 0.059, 0.2806, 0.5272], ["C", "2i", 0.0722, 0.2406, 0.8987], ["C", "2i", 0.1886, 0.0457, 0.7388], ["C", "2i", 0.2767, 0.3294, 0.8979], ["C", "2i", 0.299, 0.8061, 0.6275], ["C", "2i", 0.3154, 0.72, 0.7381], ["C", "2i", 0.3946, 0.1336, 0.7376], ["C", "2i", 0.438, 0.2746, 0.8183], ["H", "2i", 0.0541, 0.7189, 0.0387], ["H", "2i", 0.1301, 0.9718, 0.177], ["H", "2i", 0.1102, 0.2654, 0.6233], ["H", "2i", 0.1773, 0.3685, 0.5007], ["H", "2i", 0.31, 0.4408, 0.9588], ["H", "2i", 0.4016, 0.6576, 0.1837], ["H", "2i", 0.4655, 0.8656, 0.6206], ["H", "2i", 0.52, 0.0947, 0.6733], ["O", "2i", 0.2034, 0.0661, 0.4186], ["N", "2i", 0.1381, 0.9031, 0.6519], ["S", "2i", 0.2174, 0.679, 0.4693], ["Cl", "2i", 0.0526, 0.6203, 0.7627], ["Cl", "2i", 0.4205, 0.843, 0.8901], ["Cl", "2i", 0.496, 0.4047, 0.3098]], "relaxed_in": "r²SCAN+rVV10", "starting_structure": "a measured one from the Crystallography Open Database"}, "values": {"r²SCAN_gap_without_the_coupling_eV": 3.42, "r²SCAN_gap_with_the_coupling_eV": 3.42, "valence_top_at": "zone-boundary point k = (0, 0.5, −0.5)", "conduction_bottom_at": "zone-boundary point k = (0, 0.5, −0.5)", "valence_spin_splitting_meV": 0, "valence_spin_splitting_coefficient_α_eV_Å": 0, "conduction_spin_splitting_meV": 0, "conduction_spin_splitting_coefficient_α_eV_Å": 0}, "ground_state": {"method": "r²SCAN+rVV10", "program": "dft", "energy_above_hull_meV_per_atom": 295, "magnetic_order": "none"}, "notes_on_the_results": {"notes": ["Without the coupling, neither edge is a threefold level that lies clear of the other bands, so no split-off energy is given.", "The remaining notes are on the crystal's structure and ground state.", "Its volume ends 7% smaller than in the measured structure from which it began. The calculation leaves out thermal and zero-point expansion."]}, "run_times": {"this_property": ["r²SCAN single point, 2 runs (48 atoms): 8 s (20 k-points) and 15 s (72 k-points) on 16 vCPUs (Intel Xeon).", "r²SCAN single point with band energies, 2 runs (48 atoms, 20 k-points): 20 s (bands at 53 k-points) and 26 s (bands at 31 k-points) on 16 vCPUs (Intel Xeon).", "r²SCAN+SOC single point with band energies (48 atoms, 20 k-points, with a search for the band edges over many further k-points): 31 s on 16 vCPUs (Intel Xeon).", "Together these used 27 vCPU-minutes."]}}